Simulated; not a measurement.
{"series": "an impurity on one Si site of amorphous SiO₂ (at atom Si120) in a stack of SiO₂ on Si(001) (model 3), by its element", "what_changes": "its element", "about": "These values are gathered from the members' own records, and the series may have further members that aren't given here. A pair of members is compared in the methods that have both. The methods disagree on it if two put it in opposite orders, each by more than any stated margin, and it's otherwise too close to tell if one is within that margin. Signs are counted likewise. A percentage is null where the mean size is within the margin. Agreement between methods doesn't show that they're right.", "quantities": [{"quantity": "the formation energy of charge −1, in eV, with atoms exchanged with their elements and the Fermi level at the valence edge of Si", "methods_and_checks": ["Plane-wave PAW DFT, with waves that fade out about a cutoff of 510 eV and end at 561, the one k-point (¼, ¼, ¼) and 0.01 eV of Gaussian smearing. The meta-GGA r²SCAN and the screened hybrid HSE06 each relaxed all the atoms, at a fixed lattice. Each cell is a periodic stack of 200 to 350 atoms or so, and a charge's images are corrected for in a model of layered dielectrics. Each charge has the lowest form that a search found near that site with the charge kept at the defect. Where a level lies outside the stack's gap, one of its charges is only metastable, and may lie several eV over a form that gives its carrier to the bands. A layer's band edges are calculated apart, in the same functional on a k-mesh, and lined up by the potential at its inner atoms. They are the bulk material's, and lack a thin layer's confinement, though a monolayer's are those of the lone sheet. A crystal's have r²SCAN's shift from spin–orbit coupling, which nothing else has, and a glass's lie in the tails of its bands. Against 10 measured levels of dangling bonds at Si and SiC under SiO₂, HSE06 was 0.58 eV off on average (28% of the gap). That failed our check, as it did no better between like cases than predicting no change. On Si its +1/0 levels were on average 0.31 eV too low (28%), and its 0/−1 levels 0.13 eV too high (12%). Against 46 measured levels of main-group defects in bulk crystals, placed in the middle of such stacks' channels, HSE06 gave a value for 43, and was 0.13 eV off on average (7% of the gap). That missed our marks, but beat predicting no change between like cases. Against 24 measured levels of transition metals placed likewise, HSE06 was 0.18 eV off on average (13% of the gap). That passed our check. Against 9 measured levels in insulators, which are less surely assigned, HSE06 gave a value for 7, and was 0.54 eV off on average (8% of the insulator's calculated gap), mostly too low. That missed our marks, but beat predicting no change between like cases. Against 36 measured valence offsets at insulators, HSE06 was 0.73 eV off on average (36% of their size), mostly too low. That missed our marks, but beat predicting no change between like cases. HSE06's isotropic hyperfine couplings were a median of 22% from 9 measured ones. That missed our marks, but beat predicting no change between like cases. On SiO₂ on Si(001) (model 3): The disorder of so small a cell leaves a built-in field of about 0.5 V/nm in the film, in HSE06, which shifts its levels with depth."], "members": [{"member": "Al in place of Si, 1.6 Å into the amorphous SiO₂ from interface 2, Si(001) under SiO₂ (at Si120, which was bonded to four O)", "HSE06": 0.29, "HISS": 0.46, "r²SCAN": -0.1}, {"member": "As in place of Si, 1.6 Å into the amorphous SiO₂ from interface 2, Si(001) under SiO₂ (at Si120, which was bonded to four O)", "note": "A cell of twice the area moves HSE06's energy of charge +1 by +0.18 eV, so the values aren't converged to better than that.", "HSE06": 6.69, "HISS": 7.33, "r²SCAN": 6.4}, {"member": "B in place of Si, 1.5 Å into the amorphous SiO₂ from interface 2, Si(001) under SiO₂ (at Si120, which was bonded to four O)", "HSE06": 2.86, "HISS": 3.34, "r²SCAN": 2.62}, {"member": "C in place of Si, 1.4 Å into the amorphous SiO₂ from interface 2, Si(001) under SiO₂ (at Si120, which was bonded to four O)", "HSE06": 10.08, "HISS": 10.89, "r²SCAN": 9.67}, {"member": "Ga in place of Si, 1.6 Å into the amorphous SiO₂ from interface 2, Si(001) under SiO₂ (at Si120, which was bonded to four O)", "HSE06": 3.52, "HISS": 3.85, "r²SCAN": 3.27}, {"member": "La in place of Si, 2.0 Å into the amorphous SiO₂ from interface 2, Si(001) under SiO₂ (at Si120, which was bonded to four O)"}, {"member": "P in place of Si, 1.5 Å into the amorphous SiO₂ from interface 2, Si(001) under SiO₂ (at Si120, which was bonded to four O)", "note": "In HSE06 these atoms have left their sites in the clean stack, by up to 3.2 Å: in charge 0 and −1, O155. The energies and levels of such a charge include that rearrangement. A cell of twice the area moves HSE06's energy of charge −1 by +0.17 eV, so the values aren't converged to better than that.", "HSE06": 5.76, "HISS": 6.36, "r²SCAN": 5.54}, {"member": "Sb in place of Si, 1.2 Å into the amorphous SiO₂ from interface 2, Si(001) under SiO₂ (at Si120, which was bonded to four O)", "note": "In HSE06 these atoms have left their sites in the clean stack, by up to 3.1 Å: in charge +1 and 0, O155; in charge −1, O202. The energies and levels of such a charge include that rearrangement. A cell of twice the area moves HSE06's energy of charge +1 by +0.15 eV and 0 by +0.15 eV, so the values aren't converged to better than that.", "HSE06": 6.16, "HISS": 6.72, "r²SCAN": 5.71}, {"member": "W in place of Si, 1.4 Å into the amorphous SiO₂ from interface 2, Si(001) under SiO₂ (at Si120, which was bonded to four O)", "note": "In HSE06 the search found a lower electronic state for charge +2, whose energy is given without a relaxation of its own. In HSE06 these atoms have left their sites in the clean stack, by up to 2.1 Å: in charge −1, O155. The energies and levels of such a charge include that rearrangement. A cell of twice the area moves HSE06's energy of charge +2 by +0.27 eV, so the values aren't converged to better than that.", "HSE06": 6.87, "HISS": 7.44, "r²SCAN": 6.29}]}, {"quantity": "the level +1/0, in eV over the valence edge of Si", "methods_and_checks": ["Plane-wave PAW DFT, with waves that fade out about a cutoff of 510 eV and end at 561, the one k-point (¼, ¼, ¼) and 0.01 eV of Gaussian smearing. The meta-GGA r²SCAN and the screened hybrid HSE06 each relaxed all the atoms, at a fixed lattice. Each cell is a periodic stack of 200 to 350 atoms or so, and a charge's images are corrected for in a model of layered dielectrics. Each charge has the lowest form that a search found near that site with the charge kept at the defect. Where a level lies outside the stack's gap, one of its charges is only metastable, and may lie several eV over a form that gives its carrier to the bands. A layer's band edges are calculated apart, in the same functional on a k-mesh, and lined up by the potential at its inner atoms. They are the bulk material's, and lack a thin layer's confinement, though a monolayer's are those of the lone sheet. A crystal's have r²SCAN's shift from spin–orbit coupling, which nothing else has, and a glass's lie in the tails of its bands. Against 10 measured levels of dangling bonds at Si and SiC under SiO₂, HSE06 was 0.58 eV off on average (28% of the gap). That failed our check, as it did no better between like cases than predicting no change. On Si its +1/0 levels were on average 0.31 eV too low (28%), and its 0/−1 levels 0.13 eV too high (12%). Against 46 measured levels of main-group defects in bulk crystals, placed in the middle of such stacks' channels, HSE06 gave a value for 43, and was 0.13 eV off on average (7% of the gap). That missed our marks, but beat predicting no change between like cases. Against 24 measured levels of transition metals placed likewise, HSE06 was 0.18 eV off on average (13% of the gap). That passed our check. Against 9 measured levels in insulators, which are less surely assigned, HSE06 gave a value for 7, and was 0.54 eV off on average (8% of the insulator's calculated gap), mostly too low. That missed our marks, but beat predicting no change between like cases. Against 36 measured valence offsets at insulators, HSE06 was 0.73 eV off on average (36% of their size), mostly too low. That missed our marks, but beat predicting no change between like cases. HSE06's isotropic hyperfine couplings were a median of 22% from 9 measured ones. That missed our marks, but beat predicting no change between like cases. On SiO₂ on Si(001) (model 3): The disorder of so small a cell leaves a built-in field of about 0.5 V/nm in the film, in HSE06, which shifts its levels with depth."], "members": [{"member": "As in place of Si, 1.6 Å into the amorphous SiO₂ from interface 2, Si(001) under SiO₂ (at Si120, which was bonded to four O)", "note": "A cell of twice the area moves HSE06's energy of charge +1 by +0.18 eV, so the values aren't converged to better than that.", "HSE06": 0.52, "HISS": 0.69, "TASK": 0.25, "r²SCAN": 0.2}, {"member": "P in place of Si, 1.5 Å into the amorphous SiO₂ from interface 2, Si(001) under SiO₂ (at Si120, which was bonded to four O)", "note": "In HSE06 these two charges are never the lowest together. In HSE06 these atoms have left their sites in the clean stack, by up to 3.2 Å: in charge 0 and −1, O155. The energies and levels of such a charge include that rearrangement. A cell of twice the area moves HSE06's energy of charge −1 by +0.17 eV, so the values aren't converged to better than that.", "HSE06": 1.53, "HISS": 1.83, "TASK": 1.55, "r²SCAN": 1.12}, {"member": "Sb in place of Si, 1.2 Å into the amorphous SiO₂ from interface 2, Si(001) under SiO₂ (at Si120, which was bonded to four O)", "note": "In HSE06 these atoms have left their sites in the clean stack, by up to 3.1 Å: in charge +1 and 0, O155; in charge −1, O202. The energies and levels of such a charge include that rearrangement. A cell of twice the area moves HSE06's energy of charge +1 by +0.15 eV and 0 by +0.15 eV, so the values aren't converged to better than that.", "HSE06": 0.48, "HISS": 0.63, "TASK": 0.25, "r²SCAN": 0.2}, {"member": "W in place of Si, 1.4 Å into the amorphous SiO₂ from interface 2, Si(001) under SiO₂ (at Si120, which was bonded to four O)", "note": "In HSE06 the search found a lower electronic state for charge +2, whose energy is given without a relaxation of its own. In HSE06 these atoms have left their sites in the clean stack, by up to 2.1 Å: in charge −1, O155. The energies and levels of such a charge include that rearrangement. A cell of twice the area moves HSE06's energy of charge +2 by +0.27 eV, so the values aren't converged to better than that.", "HSE06": 0.25, "HISS": 0.36, "TASK": 0.13, "r²SCAN": -0.05}], "agreement": {"margin": 0.05, "HISS against HSE06": {"on_each_member's_sign": {"agree": 4, "disagree": 0}, "on_each_pair's_order": {"agree": 5, "disagree": 0, "too_close_to_tell": 1}, "mean_difference": 0.182, "mean_absolute_difference_as_percent_of_the_mean_size": 26.3, "mean_absolute_difference_in_changes_between_members_as_percent_of_their_mean_size": 15.2}, "TASK against HSE06": {"on_each_member's_sign": {"agree": 4, "disagree": 0}, "on_each_pair's_order": {"agree": 5, "disagree": 0, "too_close_to_tell": 1}, "mean_difference": -0.15, "mean_absolute_difference_as_percent_of_the_mean_size": 23.0, "mean_absolute_difference_in_changes_between_members_as_percent_of_their_mean_size": 25.3}, "r²SCAN against HSE06": {"on_each_member's_sign": {"agree": 3, "disagree": 0, "too_close_to_tell": 1}, "on_each_pair's_order": {"agree": 5, "disagree": 0, "too_close_to_tell": 1}, "mean_difference": -0.327, "mean_absolute_difference_as_percent_of_the_mean_size": 47.1, "mean_absolute_difference_in_changes_between_members_as_percent_of_their_mean_size": 10.6}}}, {"quantity": "the level 0/−1, in eV over the valence edge of Si", "methods_and_checks": ["Plane-wave PAW DFT, with waves that fade out about a cutoff of 510 eV and end at 561, the one k-point (¼, ¼, ¼) and 0.01 eV of Gaussian smearing. The meta-GGA r²SCAN and the screened hybrid HSE06 each relaxed all the atoms, at a fixed lattice. Each cell is a periodic stack of 200 to 350 atoms or so, and a charge's images are corrected for in a model of layered dielectrics. Each charge has the lowest form that a search found near that site with the charge kept at the defect. Where a level lies outside the stack's gap, one of its charges is only metastable, and may lie several eV over a form that gives its carrier to the bands. A layer's band edges are calculated apart, in the same functional on a k-mesh, and lined up by the potential at its inner atoms. They are the bulk material's, and lack a thin layer's confinement, though a monolayer's are those of the lone sheet. A crystal's have r²SCAN's shift from spin–orbit coupling, which nothing else has, and a glass's lie in the tails of its bands. Against 10 measured levels of dangling bonds at Si and SiC under SiO₂, HSE06 was 0.58 eV off on average (28% of the gap). That failed our check, as it did no better between like cases than predicting no change. On Si its +1/0 levels were on average 0.31 eV too low (28%), and its 0/−1 levels 0.13 eV too high (12%). Against 46 measured levels of main-group defects in bulk crystals, placed in the middle of such stacks' channels, HSE06 gave a value for 43, and was 0.13 eV off on average (7% of the gap). That missed our marks, but beat predicting no change between like cases. Against 24 measured levels of transition metals placed likewise, HSE06 was 0.18 eV off on average (13% of the gap). That passed our check. Against 9 measured levels in insulators, which are less surely assigned, HSE06 gave a value for 7, and was 0.54 eV off on average (8% of the insulator's calculated gap), mostly too low. That missed our marks, but beat predicting no change between like cases. Against 36 measured valence offsets at insulators, HSE06 was 0.73 eV off on average (36% of their size), mostly too low. That missed our marks, but beat predicting no change between like cases. HSE06's isotropic hyperfine couplings were a median of 22% from 9 measured ones. That missed our marks, but beat predicting no change between like cases. On SiO₂ on Si(001) (model 3): The disorder of so small a cell leaves a built-in field of about 0.5 V/nm in the film, in HSE06, which shifts its levels with depth."], "members": [{"member": "As in place of Si, 1.6 Å into the amorphous SiO₂ from interface 2, Si(001) under SiO₂ (at Si120, which was bonded to four O)", "note": "A cell of twice the area moves HSE06's energy of charge +1 by +0.18 eV, so the values aren't converged to better than that.", "HSE06": 0.94, "HISS": 1.26, "TASK": 0.76}, {"member": "C in place of Si, 1.4 Å into the amorphous SiO₂ from interface 2, Si(001) under SiO₂ (at Si120, which was bonded to four O)"}, {"member": "P in place of Si, 1.5 Å into the amorphous SiO₂ from interface 2, Si(001) under SiO₂ (at Si120, which was bonded to four O)", "note": "In HSE06 these two charges are never the lowest together. In HSE06 these atoms have left their sites in the clean stack, by up to 3.2 Å: in charge 0 and −1, O155. The energies and levels of such a charge include that rearrangement. A cell of twice the area moves HSE06's energy of charge −1 by +0.17 eV, so the values aren't converged to better than that.", "HSE06": 1.42, "HISS": 1.8, "TASK": 1.44, "r²SCAN": 1.15}, {"member": "Sb in place of Si, 1.2 Å into the amorphous SiO₂ from interface 2, Si(001) under SiO₂ (at Si120, which was bonded to four O)", "note": "In HSE06 these atoms have left their sites in the clean stack, by up to 3.1 Å: in charge +1 and 0, O155; in charge −1, O202. The energies and levels of such a charge include that rearrangement. A cell of twice the area moves HSE06's energy of charge +1 by +0.15 eV and 0 by +0.15 eV, so the values aren't converged to better than that.", "HSE06": 0.82, "HISS": 1.1, "TASK": 0.54, "r²SCAN": 0.53}, {"member": "W in place of Si, 1.4 Å into the amorphous SiO₂ from interface 2, Si(001) under SiO₂ (at Si120, which was bonded to four O)", "note": "In HSE06 the search found a lower electronic state for charge +2, whose energy is given without a relaxation of its own. In HSE06 these atoms have left their sites in the clean stack, by up to 2.1 Å: in charge −1, O155. The energies and levels of such a charge include that rearrangement. A cell of twice the area moves HSE06's energy of charge +2 by +0.27 eV, so the values aren't converged to better than that.", "HSE06": 1.86, "HISS": 2.26, "TASK": 1.37, "r²SCAN": 1.47}]}, {"quantity": "the formation energy of charge +1, in eV, with atoms exchanged with their elements and the Fermi level at the valence edge of Si", "methods_and_checks": ["Plane-wave PAW DFT, with waves that fade out about a cutoff of 510 eV and end at 561, the one k-point (¼, ¼, ¼) and 0.01 eV of Gaussian smearing. The meta-GGA r²SCAN and the screened hybrid HSE06 each relaxed all the atoms, at a fixed lattice. Each cell is a periodic stack of 200 to 350 atoms or so, and a charge's images are corrected for in a model of layered dielectrics. Each charge has the lowest form that a search found near that site with the charge kept at the defect. Where a level lies outside the stack's gap, one of its charges is only metastable, and may lie several eV over a form that gives its carrier to the bands. A layer's band edges are calculated apart, in the same functional on a k-mesh, and lined up by the potential at its inner atoms. They are the bulk material's, and lack a thin layer's confinement, though a monolayer's are those of the lone sheet. A crystal's have r²SCAN's shift from spin–orbit coupling, which nothing else has, and a glass's lie in the tails of its bands. Against 10 measured levels of dangling bonds at Si and SiC under SiO₂, HSE06 was 0.58 eV off on average (28% of the gap). That failed our check, as it did no better between like cases than predicting no change. On Si its +1/0 levels were on average 0.31 eV too low (28%), and its 0/−1 levels 0.13 eV too high (12%). Against 46 measured levels of main-group defects in bulk crystals, placed in the middle of such stacks' channels, HSE06 gave a value for 43, and was 0.13 eV off on average (7% of the gap). That missed our marks, but beat predicting no change between like cases. Against 24 measured levels of transition metals placed likewise, HSE06 was 0.18 eV off on average (13% of the gap). That passed our check. Against 9 measured levels in insulators, which are less surely assigned, HSE06 gave a value for 7, and was 0.54 eV off on average (8% of the insulator's calculated gap), mostly too low. That missed our marks, but beat predicting no change between like cases. Against 36 measured valence offsets at insulators, HSE06 was 0.73 eV off on average (36% of their size), mostly too low. That missed our marks, but beat predicting no change between like cases. HSE06's isotropic hyperfine couplings were a median of 22% from 9 measured ones. That missed our marks, but beat predicting no change between like cases. On SiO₂ on Si(001) (model 3): The disorder of so small a cell leaves a built-in field of about 0.5 V/nm in the film, in HSE06, which shifts its levels with depth."], "members": [{"member": "As in place of Si, 1.6 Å into the amorphous SiO₂ from interface 2, Si(001) under SiO₂ (at Si120, which was bonded to four O)", "note": "A cell of twice the area moves HSE06's energy of charge +1 by +0.18 eV, so the values aren't converged to better than that.", "HSE06": 5.23, "HISS": 5.38, "r²SCAN": 5.55}, {"member": "P in place of Si, 1.5 Å into the amorphous SiO₂ from interface 2, Si(001) under SiO₂ (at Si120, which was bonded to four O)", "note": "In HSE06 these atoms have left their sites in the clean stack, by up to 3.2 Å: in charge 0 and −1, O155. The energies and levels of such a charge include that rearrangement. A cell of twice the area moves HSE06's energy of charge −1 by +0.17 eV, so the values aren't converged to better than that.", "HSE06": 2.81, "HISS": 2.74, "r²SCAN": 3.26}, {"member": "Sb in place of Si, 1.2 Å into the amorphous SiO₂ from interface 2, Si(001) under SiO₂ (at Si120, which was bonded to four O)", "note": "In HSE06 these atoms have left their sites in the clean stack, by up to 3.1 Å: in charge +1 and 0, O155; in charge −1, O202. The energies and levels of such a charge include that rearrangement. A cell of twice the area moves HSE06's energy of charge +1 by +0.15 eV and 0 by +0.15 eV, so the values aren't converged to better than that.", "HSE06": 4.86, "HISS": 4.98, "r²SCAN": 4.98}, {"member": "W in place of Si, 1.4 Å into the amorphous SiO₂ from interface 2, Si(001) under SiO₂ (at Si120, which was bonded to four O)", "note": "In HSE06 the search found a lower electronic state for charge +2, whose energy is given without a relaxation of its own. In HSE06 these atoms have left their sites in the clean stack, by up to 2.1 Å: in charge −1, O155. The energies and levels of such a charge include that rearrangement. A cell of twice the area moves HSE06's energy of charge +2 by +0.27 eV, so the values aren't converged to better than that.", "HSE06": 4.76, "HISS": 4.81, "r²SCAN": 4.88}], "agreement": {"margin": 0.05, "all methods": {"on_each_member's_sign": {"agree": 4, "disagree": 0}, "on_each_pair's_order": {"agree": 6, "disagree": 0}}, "HISS against HSE06": {"on_each_member's_sign": {"agree": 4, "disagree": 0}, "on_each_pair's_order": {"agree": 6, "disagree": 0}, "mean_difference": 0.0625, "mean_absolute_difference_as_percent_of_the_mean_size": 2.2, "mean_absolute_difference_in_changes_between_members_as_percent_of_their_mean_size": 9.9}, "r²SCAN against HSE06": {"on_each_member's_sign": {"agree": 4, "disagree": 0}, "on_each_pair's_order": {"agree": 6, "disagree": 0}, "mean_difference": 0.252, "mean_absolute_difference_as_percent_of_the_mean_size": 5.7, "mean_absolute_difference_in_changes_between_members_as_percent_of_their_mean_size": 16.2}}}, {"quantity": "the formation energy of charge 0, in eV, with atoms exchanged with their elements", "methods_and_checks": ["Plane-wave PAW DFT, with waves that fade out about a cutoff of 510 eV and end at 561, the one k-point (¼, ¼, ¼) and 0.01 eV of Gaussian smearing. The meta-GGA r²SCAN and the screened hybrid HSE06 each relaxed all the atoms, at a fixed lattice. Each cell is a periodic stack of 200 to 350 atoms or so, and a charge's images are corrected for in a model of layered dielectrics. Each charge has the lowest form that a search found near that site with the charge kept at the defect. Where a level lies outside the stack's gap, one of its charges is only metastable, and may lie several eV over a form that gives its carrier to the bands. A layer's band edges are calculated apart, in the same functional on a k-mesh, and lined up by the potential at its inner atoms. They are the bulk material's, and lack a thin layer's confinement, though a monolayer's are those of the lone sheet. A crystal's have r²SCAN's shift from spin–orbit coupling, which nothing else has, and a glass's lie in the tails of its bands. Against 10 measured levels of dangling bonds at Si and SiC under SiO₂, HSE06 was 0.58 eV off on average (28% of the gap). That failed our check, as it did no better between like cases than predicting no change. On Si its +1/0 levels were on average 0.31 eV too low (28%), and its 0/−1 levels 0.13 eV too high (12%). Against 46 measured levels of main-group defects in bulk crystals, placed in the middle of such stacks' channels, HSE06 gave a value for 43, and was 0.13 eV off on average (7% of the gap). That missed our marks, but beat predicting no change between like cases. Against 24 measured levels of transition metals placed likewise, HSE06 was 0.18 eV off on average (13% of the gap). That passed our check. Against 9 measured levels in insulators, which are less surely assigned, HSE06 gave a value for 7, and was 0.54 eV off on average (8% of the insulator's calculated gap), mostly too low. That missed our marks, but beat predicting no change between like cases. Against 36 measured valence offsets at insulators, HSE06 was 0.73 eV off on average (36% of their size), mostly too low. That missed our marks, but beat predicting no change between like cases. HSE06's isotropic hyperfine couplings were a median of 22% from 9 measured ones. That missed our marks, but beat predicting no change between like cases. On SiO₂ on Si(001) (model 3): The disorder of so small a cell leaves a built-in field of about 0.5 V/nm in the film, in HSE06, which shifts its levels with depth."], "members": [{"member": "As in place of Si, 1.6 Å into the amorphous SiO₂ from interface 2, Si(001) under SiO₂ (at Si120, which was bonded to four O)", "note": "A cell of twice the area moves HSE06's energy of charge +1 by +0.18 eV, so the values aren't converged to better than that.", "HSE06": 5.76, "HISS": 6.06, "r²SCAN": 5.74}, {"member": "C in place of Si, 1.4 Å into the amorphous SiO₂ from interface 2, Si(001) under SiO₂ (at Si120, which was bonded to four O)", "HSE06": 7.41, "HISS": 7.88, "r²SCAN": 7.66}, {"member": "Ge in place of Si, 1.6 Å into the amorphous SiO₂ from interface 2, Si(001) under SiO₂ (at Si120, which was bonded to four O)", "HSE06": 3.72, "HISS": 3.9, "r²SCAN": 3.83}, {"member": "Hf in place of Si, 1.7 Å into the amorphous SiO₂ from interface 2, Si(001) under SiO₂ (at Si120, which was bonded to four O)", "HSE06": -1.16, "HISS": -1.17, "r²SCAN": -1.2}, {"member": "P in place of Si, 1.5 Å into the amorphous SiO₂ from interface 2, Si(001) under SiO₂ (at Si120, which was bonded to four O)", "note": "In HSE06 these atoms have left their sites in the clean stack, by up to 3.2 Å: in charge 0 and −1, O155. The energies and levels of such a charge include that rearrangement. A cell of twice the area moves HSE06's energy of charge −1 by +0.17 eV, so the values aren't converged to better than that.", "HSE06": 4.34, "HISS": 4.57, "r²SCAN": 4.38}, {"member": "Sb in place of Si, 1.2 Å into the amorphous SiO₂ from interface 2, Si(001) under SiO₂ (at Si120, which was bonded to four O)", "note": "In HSE06 these atoms have left their sites in the clean stack, by up to 3.1 Å: in charge +1 and 0, O155; in charge −1, O202. The energies and levels of such a charge include that rearrangement. A cell of twice the area moves HSE06's energy of charge +1 by +0.15 eV and 0 by +0.15 eV, so the values aren't converged to better than that.", "HSE06": 5.34, "HISS": 5.61, "r²SCAN": 5.18}, {"member": "Ti in place of Si, 1.6 Å into the amorphous SiO₂ from interface 2, Si(001) under SiO₂ (at Si120, which was bonded to four O)", "HSE06": -0.78, "HISS": -0.76, "r²SCAN": -0.67}, {"member": "W in place of Si, 1.4 Å into the amorphous SiO₂ from interface 2, Si(001) under SiO₂ (at Si120, which was bonded to four O)", "note": "In HSE06 the search found a lower electronic state for charge +2, whose energy is given without a relaxation of its own. In HSE06 these atoms have left their sites in the clean stack, by up to 2.1 Å: in charge −1, O155. The energies and levels of such a charge include that rearrangement. A cell of twice the area moves HSE06's energy of charge +2 by +0.27 eV, so the values aren't converged to better than that.", "HSE06": 5.01, "HISS": 5.18, "r²SCAN": 4.83}], "agreement": {"margin": 0.05, "all methods": {"on_each_member's_sign": {"agree": 8, "disagree": 0}, "on_each_pair's_order": {"agree": 28, "disagree": 0}}, "HISS against HSE06": {"on_each_member's_sign": {"agree": 8, "disagree": 0}, "on_each_pair's_order": {"agree": 28, "disagree": 0}, "mean_difference": 0.204, "mean_absolute_difference_as_percent_of_the_mean_size": 4.9, "mean_absolute_difference_in_changes_between_members_as_percent_of_their_mean_size": 5.2}, "r²SCAN against HSE06": {"on_each_member's_sign": {"agree": 8, "disagree": 0}, "on_each_pair's_order": {"agree": 28, "disagree": 0}, "mean_difference": 0.0138, "mean_absolute_difference_as_percent_of_the_mean_size": 2.7, "mean_absolute_difference_in_changes_between_members_as_percent_of_their_mean_size": 5.0}}}]}